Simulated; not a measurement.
{"formula": "FeIn2S4", "space_group": "Fd-3m", "property": "band gap", "method": {"name": "HSE06, without phonons or spin–orbit coupling", "program": "dft", "known_error": "In our tests on 44 magnetic insulators of 3d metals, HSE06 missed the measured gap, mostly an edge of absorption, by 0.7 eV on average, and was usually too wide."}, "notes": ["Whether the gap is direct is judged in the zone of the magnetic cell, which is twice as large as the crystal's primitive cell and folds its bands.", "HSE06 can open a false gap in a magnetic chalcogenide, pnictide or intermetallic compound of V, Cr, Fe, Co or Ni that is really a metal, or make a real gap far too wide: in one of our tests three times the measured one.", "HSE06 with spin–orbit coupling isn't set up here for magnets.", "Spin–orbit coupling, which is left out, may change this gap.", "The remaining notes are on the crystal's structure and ground state.", "r²SCAN can choose the wrong magnetic order, or give one to a crystal that really has none."], "caution": "The crystal's structure or ground state is in some doubt; see the notes after the results.", "structure": {"origin_choice": 2, "cell": {"a": 10.64}, "sites": [["Fe", "8a", 0.125, 0.125, 0.125], ["In", "16d", 0.5, 0.5, 0.5], ["S", "32e", 0.2535, 0.2535, 0.2535]], "relaxed_in": "r²SCAN", "starting_structure": "a calculated one from the Alexandria database"}, "values": {"band_gap_eV": 1.63, "gap_type": "indirect, but nearly direct", "least_direct_gap_eV": 1.65, "band_gap_with_spin_orbit_eV": null}, "measured": ["Measured on In2FeS4 (alloy, Fd-3m): band gap 1.46 eV (20 K, optical transmission).", "Measured on In2FeS4 (alloy, Fd-3m): band gap 1.45 eV (80 K, optical transmission).", "Measured on In2FeS4 (alloy, Fd-3m): band gap 1.38 eV (300 K, optical transmission)."], "ground_state": {"method": "r²SCAN", "program": "dft", "energy_above_hull_meV_per_atom": 16, "band_gap_eV": 0.13, "magnetic_order": "antiferromagnetic"}, "notes_on_the_results": {"notes": ["The remaining notes are on the crystal's structure and ground state.", "In its magnetic order, a distortion strains the crystal by up to 1.0% and shifts atoms by up to 0.01 Å, which is averaged out in the structure that is given.", "Calculated moments can open a gap as narrow as this crystal's in one that is really a metal, as r²SCAN's do in TaSe₂, though a real gap may also be wider."]}, "run_times": {"this_property": ["HSE06 single point with band energies (28 atoms, 18 k-points, bands at 6 k-points, spin-polarised): 44 s on 32 vCPUs (AMD EPYC)."]}}